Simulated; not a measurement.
{"formula": "Er3Fe2Ge3", "space_group": "Cmcm", "property": "altermagnetism and spin splitting", "method": {"name": "r²SCAN", "program": "our DFT code", "known_error": "Its classing of a given order agreed with a second analysis for all 137 antiferromagnets in our tests, so it is as sure as the calculated order and structure."}, "notes": ["In the calculated order, spins are opposed in half of the Fe–Fe pairs at 3.30 Å and in all at 4.19 Å. The real crystal's pattern can be another.", "The class leaves out the moments of the 4f electrons that are held in the core, and so holds only while those have no order of their own.", "The remaining notes are on the crystal's structure and ground state.", "Er is calculated as trivalent, with its 4f electrons held in the core, so their moment and levels are left out. Its PAW file is pslibrary's, regenerated with an added f projector that was set by agreement with VASP.", "r²SCAN puts the magnetic metals Cr, Fe and Co too low in energy beside many of their compounds, so one that has been made can seem unstable, most of all where that element is among its competing phases.", "r²SCAN can give a metal moments that are too large, or that the real one lacks, and can choose the wrong order."], "caution": "The crystal's structure or ground state is in some doubt; see the notes after the results.", "structure": {"cell": {"a": 4.189, "b": 10.553, "c": 13.814}, "sites": [["Er", "4c", 0, 0.1409, 0.25], ["Er", "8f", 0, 0.4207, 0.1113], ["Fe", "8f", 0, 0.2856, 0.5883], ["Ge", "4c", 0, 0.8387, 0.25], ["Ge", "8f", 0, 0.1192, 0.0421]], "relaxed_in": "r²SCAN", "starting_structure": "a calculated one from the Materials Project"}, "values": {"is_altermagnet_without_4f_moments": false, "largest_spin_moment_within_a_sphere_without_4f_moments_μB": 2.58, "best_other_order_less_best_altermagnet_meV_per_magnetic_atom": -55}, "ground_state": {"method": "r²SCAN", "program": "our DFT code", "energy_above_hull_meV_per_atom": 59, "magnetic_order_without_4f_moments": "antiferromagnetic"}, "notes_on_the_results": {"notes": ["It isn't an altermagnet, since a translation takes one spin's atoms to the other's, which makes the two spins' bands the same at every k-point. Of the orders that were searched, the best altermagnet lies 55 meV per Fe higher. That compares the best order of each sort on the structure and k-points of the search's rougher runs, and so leaves out what each gains by relaxing.", "The remaining notes are on the crystal's structure and ground state.", "In its magnetic order, a distortion shifts atoms by up to 0.04 Å, which is averaged out in the structure that is given."]}}